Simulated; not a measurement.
{"material": "amorphous B₀.₉Si₀.₁O₀.₃₄N₀.₈ on 4H-SiC", "family": "amorphous insulators on GaN and silicon carbide", "design": {"channel": "4H-SiC", "host": "B", "guest": "Si", "share": 0.1, "nitrogen": 0.7}, "what": "one periodic stack of amorphous B₀.₉Si₀.₁O₀.₃₄N₀.₈ and 4H-SiC(0001), with two interfaces", "formula": "B61C120H24N61O26Si127", "method": "Quenched from the melt with the learned potential PET-MAD, and partly relaxed in r²SCAN with the channel's inner planes held. The barriers use this stack's line-up, HSE06 edges for the channel, and dielectric-dependent PBE0 edges for the vibrating glass. The channel is two mirrored halves, whose backs are capped with hydrogen and face each other across a gap.", "check_against_measurements": {"summary": "Barriers for holes were compared with 18 photoemission values from three groups, mostly of simple oxides on GaN. A change of insulator within one group's values was 0.63 eV off, against 1.03 eV for predicting no change, but among the metal oxides alone it was hardly better than predicting no change. Barriers for electrons failed the same check (1.6 eV off, no better than no change), and oxynitrides, the interface's own dipole and the other properties are unchecked.", "properties": {"barrier for holes": {"bar": "missed, with an error in a change of 0.63 eV, where 0.5 was allowed and predicting no change gives 1.03", "least_change_taken_as_resolved": "0.65 eV"}}, "failed": {"barrier for electrons": "an error in a change of 1.63 eV, against a bar of 0.50 and 1.60 for predicting no change"}}, "known_limit": "Against 12 measured cases on GaN and SiC, ten of this method's conduction edges were within about 0.8 eV, as often high as low. MgO's was about 3 eV too low, and that of an oxide of Al and Ti 1.5 eV too high. So a change in the barrier for electrons between insulators was no better than predicting none.", "caveats": ["By our own rule, a cell is partly crystallised if its cations' strongest Bragg peak is over half a perfect crystal's. Glassy ones have 0.15 to 0.4 of it, and some lie between.", "The hybrid's gaps of these glasses can miss those of real films by about 2 eV either way. Silica's is 9.9 eV against a measured 8.9 (Afanas'ev and Stesmans, 2000), and MgO's barriers on GaN are 2.3 eV for holes and 0.1 for electrons, against a measured 1.2 and 2.8 (Supardan and colleagues, 2019)."], "quench_ps": 13.8, "partly_crystallised": false, "strongest_bragg_peak_of_the_cations": 0.136, "barriers_ev": {"electrons": 2.641, "holes": 0.441}, "r2scan_gap_at_one_k_point_ev": 1.163, "largest_force_left_ev_angstrom": 0.117, "structure_from_learned_potential": {"lattice_angstrom": [[9.228, 5.328, 0.0], [-9.228, 5.328, 0.0], [0.0, 0.0, 48.18]], "sites_fractional": [["Si", 0.9957, 0.493, 0.5671], ["Si", 0.1692, 0.8388, 0.5675], ["Si", 0.9985, 0.001, 0.5689], ["Si", 0.1728, 0.3307, 0.5669], ["Si", 0.3213, 0.6592, 0.5695], ["Si", 0.3317, 0.1693, 0.5664], ["Si", 0.4966, 0.5092, 0.5688], ["Si", 0.672, 0.832, 0.5705], ["Si", 0.5024, 0.0091, 0.5699], ["Si", 0.6669, 0.3308, 0.5675], ["Si", 0.8382, 0.6659, 0.5682], ["Si", 0.844, 0.1673, 0.5683], ["C", 0.1613, 0.6658, 0.5561], ["C", 0.3368, 0.004, 0.5545], ["C", 0.164, 0.1636, 0.5542], ["C", 0.3314, 0.5014, 0.5543], ["C", 0.498, 0.8324, 0.56], ["C", 0.5013, 0.339, 0.5567], ["C", 0.669, 0.6666, 0.5561], ["C", 0.832, 0.9983, 0.5554], ["C", 0.6728, 0.1666, 0.556], ["C", 0.8323, 0.4973, 0.5555], ["C", 0.0009, 0.8358, 0.5555], ["C", 0.006, 0.3339, 0.555], ["Si", 0.1658, 0.6664, 0.5164], ["Si", 0.3341, 0.0007, 0.516], ["Si", 0.1655, 0.1654, 0.5157], ["Si", 0.333, 0.5004, 0.5159], ["Si", 0.4999, 0.8333, 0.5179], ["Si", 0.5004, 0.335, 0.5166], ["Si", 0.6671, 0.6668, 0.5167], ["Si", 0.8326, 0.9994, 0.5165], ["Si", 0.6676, 0.1659, 0.5165], ["Si", 0.8331, 0.4997, 0.5161], ["Si", 0.0001, 0.8344, 0.5164], ["Si", 0.0012, 0.3334, 0.5159], ["C", 0.1667, 0.5, 0.5036], ["C", 0.3333, 0.8333, 0.5036], ["C", 0.1667, 1.0, 0.5036], ["C", 0.3333, 0.3333, 0.5036], ["C", 0.5, 0.6667, 0.5036], ["C", 0.5, 0.1667, 0.5036], ["C", 0.6667, 0.5, 0.5036], ["C", 0.8333, 0.8333, 0.5036], ["C", 0.6667, 1.0, 0.5036], ["C", 0.8333, 0.3333, 0.5036], ["C", 0.0, 0.6667, 0.5036], ["C", 0.0, 0.1667, 0.5036], ["Si", 0.1667, 0.5, 0.4643], ["Si", 0.3333, 0.8333, 0.4643], ["Si", 0.1667, 1.0, 0.4643], ["Si", 0.3333, 0.3333, 0.4643], ["Si", 0.5, 0.6667, 0.4643], ["Si", 0.5, 0.1667, 0.4643], ["Si", 0.6667, 0.5, 0.4643], ["Si", 0.8333, 0.8333, 0.4643], ["Si", 0.6667, 1.0, 0.4643], ["Si", 0.8333, 0.3333, 0.4643], ["Si", 0.0, 0.6667, 0.4643], ["Si", 0.0, 0.1667, 0.4643], ["C", 0.1667, 0.6667, 0.4512], ["C", 0.3333, 0.0, 0.4512], ["C", 0.1667, 0.1667, 0.4512], ["C", 0.3333, 0.5, 0.4512], ["C", 0.5, 0.8333, 0.4512], ["C", 0.5, 0.3333, 0.4512], ["C", 0.6667, 0.6667, 0.4512], ["C", 0.8333, 0.0, 0.4512], ["C", 0.6667, 0.1667, 0.4512], ["C", 0.8333, 0.5, 0.4512], ["C", 0.0, 0.8333, 0.4512], ["C", 0.0, 0.3333, 0.4512], ["Si", 0.1667, 0.6667, 0.412], ["Si", 0.3333, 0.0, 0.412], ["Si", 0.1667, 0.1667, 0.412], ["Si", 0.3333, 0.5, 0.412], ["Si", 0.5, 0.8333, 0.412], ["Si", 0.5, 0.3333, 0.412], ["Si", 0.6667, 0.6667, 0.412], ["Si", 0.8333, 0.0, 0.412], ["Si", 0.6667, 0.1667, 0.412], ["Si", 0.8333, 0.5, 0.412], ["Si", 0.0, 0.8333, 0.412], ["Si", 0.0, 0.3333, 0.412], ["C", 1.0, 0.5, 0.3991], ["C", 0.1667, 0.8333, 0.3991], ["C", 0.0, 0.0, 0.3991], ["C", 0.1667, 0.3333, 0.3991], ["C", 0.3333, 0.6667, 0.3991], ["C", 0.3333, 0.1667, 0.3991], ["C", 0.5, 0.5, 0.3991], ["C", 0.6667, 0.8333, 0.3991], ["C", 0.5, 1.0, 0.3991], ["C", 0.6667, 0.3333, 0.3991], ["C", 0.8333, 0.6667, 0.3991], ["C", 0.8333, 0.1667, 0.3991], ["Si", 1.0, 0.5, 0.3597], ["Si", 0.1667, 0.8333, 0.3597], ["Si", 0.0, 0.0, 0.3597], ["Si", 0.1667, 0.3333, 0.3597], ["Si", 0.3333, 0.6667, 0.3597], ["Si", 0.3333, 0.1667, 0.3597], ["Si", 0.5, 0.5, 0.3597], ["Si", 0.6667, 0.8333, 0.3597], ["Si", 0.5, 1.0, 0.3597], ["Si", 0.6667, 0.3333, 0.3597], ["Si", 0.8333, 0.6667, 0.3597], ["Si", 0.8333, 0.1667, 0.3597], ["C", 0.1667, 0.6667, 0.3467], ["C", 0.3333, 0.0, 0.3467], ["C", 0.1667, 0.1667, 0.3467], ["C", 0.3333, 0.5, 0.3467], ["C", 0.5, 0.8333, 0.3467], ["C", 0.5, 0.3333, 0.3467], ["C", 0.6667, 0.6667, 0.3467], ["C", 0.8333, 0.0, 0.3467], ["C", 0.6667, 0.1667, 0.3467], ["C", 0.8333, 0.5, 0.3467], ["C", 0.0, 0.8333, 0.3467], ["C", 0.0, 0.3333, 0.3467], ["H", 0.1667, 0.6667, 0.3245], ["H", 0.3333, 0.0, 0.3245], ["H", 0.1667, 0.1667, 0.3245], ["H", 0.3333, 0.5, 0.3245], ["H", 0.5, 0.8333, 0.3245], ["H", 0.5, 0.3333, 0.3245], ["H", 0.6667, 0.6667, 0.3245], ["H", 0.8333, 0.0, 0.3245], ["H", 0.6667, 0.1667, 0.3245], ["H", 0.8333, 0.5, 0.3245], ["H", 0.0, 0.8333, 0.3245], ["H", 0.0, 0.3333, 0.3245], ["Si", 0.0031, 0.5026, 0.0018], ["Si", 0.168, 0.8352, 0.0013], ["Si", 0.0056, 0.9961, 0.997], ["Si", 0.1678, 0.3386, 0.0002], ["Si", 0.3312, 0.6782, 0.0015], ["Si", 0.3389, 0.17, 0.0011], ["Si", 0.4876, 0.4958, 0.0024], ["Si", 0.6569, 0.8225, 0.0], ["Si", 0.5041, 0.0033, 0.9996], ["Si", 0.6631, 0.3391, 0.0009], ["Si", 0.8285, 0.6688, 0.0007], ["Si", 0.8429, 0.1756, 0.9969], ["C", 0.1651, 0.6701, 0.0148], ["C", 0.3367, 0.0021, 0.013], ["C", 0.1679, 0.1675, 0.0114], ["C", 0.3289, 0.5066, 0.0139], ["C", 0.5027, 0.8385, 0.0137], ["C", 0.4987, 0.3352, 0.0149], ["C", 0.6622, 0.6624, 0.0141], ["C", 0.8337, 0.9984, 0.0088], ["C", 0.6719, 0.1729, 0.0106], ["C", 0.8327, 0.5029, 0.0122], ["C", 0.9985, 0.8327, 0.0126], ["C", 0.0015, 0.3344, 0.0136], ["Si", 0.1666, 0.6671, 0.0532], ["Si", 0.3342, 0.0002, 0.0524], ["Si", 0.1663, 0.1663, 0.0517], ["Si", 0.3321, 0.5012, 0.0528], ["Si", 0.5008, 0.8344, 0.0527], ["Si", 0.4998, 0.3336, 0.0533], ["Si", 0.6662, 0.666, 0.053], ["Si", 0.8339, 0.0001, 0.0508], ["Si", 0.6682, 0.1679, 0.0516], ["Si", 0.833, 0.5008, 0.0524], ["Si", 0.9993, 0.8333, 0.0523], ["Si", 0.0002, 0.333, 0.0525], ["C", 0.1667, 0.5, 0.0652], ["C", 0.3333, 0.8333, 0.0652], ["C", 0.1667, 1.0, 0.0652], ["C", 0.3333, 0.3333, 0.0652], ["C", 0.5, 0.6667, 0.0652], ["C", 0.5, 0.1667, 0.0652], ["C", 0.6667, 0.5, 0.0652], ["C", 0.8333, 0.8333, 0.0652], ["C", 0.6667, 1.0, 0.0652], ["C", 0.8333, 0.3333, 0.0652], ["C", 0.0, 0.6667, 0.0652], ["C", 0.0, 0.1667, 0.0652], ["Si", 0.1667, 0.5, 0.1045], ["Si", 0.3333, 0.8333, 0.1045], ["Si", 0.1667, 1.0, 0.1045], ["Si", 0.3333, 0.3333, 0.1045], ["Si", 0.5, 0.6667, 0.1045], ["Si", 0.5, 0.1667, 0.1045], ["Si", 0.6667, 0.5, 0.1045], ["Si", 0.8333, 0.8333, 0.1045], ["Si", 0.6667, 1.0, 0.1045], ["Si", 0.8333, 0.3333, 0.1045], ["Si", 0.0, 0.6667, 0.1045], ["Si", 0.0, 0.1667, 0.1045], ["C", 0.1667, 0.6667, 0.1176], ["C", 0.3333, 0.0, 0.1176], ["C", 0.1667, 0.1667, 0.1176], ["C", 0.3333, 0.5, 0.1176], ["C", 0.5, 0.8333, 0.1176], ["C", 0.5, 0.3333, 0.1176], ["C", 0.6667, 0.6667, 0.1176], ["C", 0.8333, 0.0, 0.1176], ["C", 0.6667, 0.1667, 0.1176], ["C", 0.8333, 0.5, 0.1176], ["C", 0.0, 0.8333, 0.1176], ["C", 0.0, 0.3333, 0.1176], ["Si", 0.1667, 0.6667, 0.1568], ["Si", 0.3333, 0.0, 0.1568], ["Si", 0.1667, 0.1667, 0.1568], ["Si", 0.3333, 0.5, 0.1568], ["Si", 0.5, 0.8333, 0.1568], ["Si", 0.5, 0.3333, 0.1568], ["Si", 0.6667, 0.6667, 0.1568], ["Si", 0.8333, 0.0, 0.1568], ["Si", 0.6667, 0.1667, 0.1568], ["Si", 0.8333, 0.5, 0.1568], ["Si", 0.0, 0.8333, 0.1568], ["Si", 0.0, 0.3333, 0.1568], ["C", 1.0, 0.5, 0.1697], ["C", 0.1667, 0.8333, 0.1697], ["C", 0.0, 0.0, 0.1697], ["C", 0.1667, 0.3333, 0.1697], ["C", 0.3333, 0.6667, 0.1697], ["C", 0.3333, 0.1667, 0.1697], ["C", 0.5, 0.5, 0.1697], ["C", 0.6667, 0.8333, 0.1697], ["C", 0.5, 1.0, 0.1697], ["C", 0.6667, 0.3333, 0.1697], ["C", 0.8333, 0.6667, 0.1697], ["C", 0.8333, 0.1667, 0.1697], ["Si", 1.0, 0.5, 0.209], ["Si", 0.1667, 0.8333, 0.209], ["Si", 0.0, 0.0, 0.209], ["Si", 0.1667, 0.3333, 0.209], ["Si", 0.3333, 0.6667, 0.209], ["Si", 0.3333, 0.1667, 0.209], ["Si", 0.5, 0.5, 0.209], ["Si", 0.6667, 0.8333, 0.209], ["Si", 0.5, 1.0, 0.209], ["Si", 0.6667, 0.3333, 0.209], ["Si", 0.8333, 0.6667, 0.209], ["Si", 0.8333, 0.1667, 0.209], ["C", 0.1667, 0.6667, 0.2221], ["C", 0.3333, 0.0, 0.2221], ["C", 0.1667, 0.1667, 0.2221], ["C", 0.3333, 0.5, 0.2221], ["C", 0.5, 0.8333, 0.2221], ["C", 0.5, 0.3333, 0.2221], ["C", 0.6667, 0.6667, 0.2221], ["C", 0.8333, 0.0, 0.2221], ["C", 0.6667, 0.1667, 0.2221], ["C", 0.8333, 0.5, 0.2221], ["C", 0.0, 0.8333, 0.2221], ["C", 0.0, 0.3333, 0.2221], ["H", 0.1667, 0.6667, 0.2443], ["H", 0.3333, 0.0, 0.2443], ["H", 0.1667, 0.1667, 0.2443], ["H", 0.3333, 0.5, 0.2443], ["H", 0.5, 0.8333, 0.2443], ["H", 0.5, 0.3333, 0.2443], ["H", 0.6667, 0.6667, 0.2443], ["H", 0.8333, 0.0, 0.2443], ["H", 0.6667, 0.1667, 0.2443], ["H", 0.8333, 0.5, 0.2443], ["H", 0.0, 0.8333, 0.2443], ["H", 0.0, 0.3333, 0.2443], ["N", 0.7441, 0.371, 0.7876], ["N", 0.4506, 0.0177, 0.6841], ["B", 0.9158, 0.3192, 0.6182], ["N", 0.5657, 0.8913, 0.9271], ["N", 0.4829, 0.2189, 0.9224], ["B", 0.3627, 0.202, 0.9091], ["B", 0.9399, 0.7884, 0.7333], ["B", 0.3103, 0.5298, 0.9033], ["B", 0.1101, 0.0568, 0.7493], ["N", 0.8549, 0.9593, 0.8494], ["B", 0.3512, 0.8976, 0.8753], ["B", 0.976, 0.256, 0.8335], ["B", 0.4104, 0.7211, 0.8089], ["B", 0.9425, 0.5679, 0.7421], ["B", 0.1426, 0.2052, 0.661], ["N", 0.3974, 0.3561, 0.7275], ["N", 0.3604, 0.6242, 0.8825], ["B", 0.6298, 0.2498, 0.9115], ["N", 0.6668, 0.7325, 0.7697], ["N", 0.2771, 0.2687, 0.6456], ["B", 0.7718, 0.1182, 0.7541], ["N", 0.3217, 0.1731, 0.6024], ["B", 0.4931, 0.4312, 0.7048], ["N", 0.7837, 0.6562, 0.961], ["B", 0.1029, 0.4675, 0.7402], ["O", 0.097, 0.5972, 0.8121], ["B", 0.3914, 0.2388, 0.744], ["B", 0.9548, 0.0009, 0.9378], ["N", 0.6377, 0.3658, 0.964], ["O", 0.0118, 0.5089, 0.9687], ["B", 0.0818, 0.5893, 0.784], ["O", 0.1654, 0.2322, 0.6892], ["N", 0.9152, 0.3985, 0.9247], ["N", 0.8616, 0.678, 0.6039], ["B", 0.0467, 0.4815, 0.8302], ["N", 0.8509, 0.2014, 0.7785], ["B", 0.6094, 0.8374, 0.7023], ["B", 0.775, 0.3494, 0.6587], ["B", 0.0824, 0.877, 0.9496], ["O", 0.7478, 0.1795, 0.7314], ["N", 0.2142, 0.8266, 0.8801], ["B", 0.0265, 0.516, 0.9403], ["N", 0.963, 0.2192, 0.8633], ["B", 0.2153, 0.7343, 0.9535], ["Si", 0.9128, 0.5803, 0.625], ["O", 0.6415, 0.5014, 0.7062], ["B", 0.4428, 0.9316, 0.7103], ["B", 0.3174, 0.6183, 0.7659], ["B", 0.5158, 0.6793, 0.7657], ["O", 0.9404, 0.5918, 0.8919], ["B", 0.602, 0.1958, 0.6175], ["O", 0.3588, 0.946, 0.7306], ["B", 0.3656, 0.4162, 0.657], ["N", 0.9796, 0.0012, 0.6051], ["B", 0.8641, 0.0628, 0.8687], ["N", 0.0252, 0.1523, 0.9266], ["N", 0.2777, 0.6134, 0.6051], ["O", 0.7974, 0.4838, 0.6479], ["O", 0.1627, 0.3695, 0.8972], ["N", 0.3952, 0.5602, 0.7516], ["N", 0.3302, 0.7152, 0.9664], ["O", 0.6763, 0.3193, 0.6018], ["B", 0.7542, 0.8876, 0.7728], ["O", 0.5155, 0.0122, 0.9655], ["N", 0.4955, 0.9784, 0.8708], ["N", 0.0968, 0.6671, 0.635], ["N", 0.2477, 0.1946, 0.8993], ["N", 0.9616, 0.2624, 0.6927], ["O", 0.3586, 0.5288, 0.6445], ["O", 0.4458, 0.4511, 0.6801], ["B", 0.3234, 0.4455, 0.9534], ["B", 0.7047, 0.6242, 0.7767], ["O", 0.469, 0.537, 0.6019], ["B", 0.6123, 0.9901, 0.8811], ["B", 0.9411, 0.2354, 0.6628], ["N", 0.1716, 0.3933, 0.7267], ["O", 0.3715, 0.1813, 0.9673], ["B", 0.272, 0.0006, 0.724], ["N", 0.8083, 0.8869, 0.9308], ["B", 0.0329, 0.2432, 0.9506], ["N", 0.2569, 0.0984, 0.7427], ["N", 0.8886, 0.2092, 0.9614], ["N", 0.8788, 0.6436, 0.7264], ["N", 0.6145, 0.7564, 0.9658], ["Si", 0.8499, 0.8269, 0.6179], ["N", 0.6221, 0.2138, 0.6472], ["B", 0.1448, 0.2278, 0.9078], ["N", 0.0024, 0.1585, 0.648], ["B", 0.9584, 0.1144, 0.6188], ["N", 0.8673, 0.8107, 0.6512], ["N", 0.7098, 0.3615, 0.8938], ["N", 0.1313, 0.4809, 0.8539], ["O", 0.1966, 0.3157, 0.601], ["N", 0.9977, 0.9185, 0.7415], ["B", 0.8494, 0.9386, 0.8234], ["N", 0.2, 0.8703, 0.6021], ["N", 0.367, 0.6784, 0.833], ["N", 0.9728, 0.4631, 0.7295], ["O", 0.0567, 0.8436, 0.922], ["B", 0.7055, 0.5102, 0.9582], ["N", 0.4995, 0.0566, 0.6052], ["O", 0.756, 0.3342, 0.6885], ["O", 0.0831, 0.1548, 0.7637], ["O", 0.5079, 0.2429, 0.7584], ["B", 0.2635, 0.2519, 0.6156], ["N", 0.6661, 0.5045, 0.7576], ["B", 0.8303, 0.5333, 0.7876], ["N", 0.1675, 0.558, 0.7647], ["O", 0.7375, 0.9749, 0.7536], ["N", 0.1737, 0.3467, 0.9632], ["B", 0.7107, 0.9261, 0.9155], ["Si", 0.3322, 0.0301, 0.6156], ["N", 0.3728, 0.548, 0.9306], ["B", 0.5459, 0.1156, 0.6666], ["B", 0.0982, 0.2916, 0.7038], ["B", 0.7386, 0.7683, 0.9515], ["B", 0.176, 0.8215, 0.6304], ["B", 0.72, 0.5481, 0.7292], ["B", 0.3678, 0.5573, 0.6169], ["B", 0.3192, 0.432, 0.7352], ["Si", 0.4665, 0.7261, 0.9453], ["B", 0.2924, 0.6025, 0.857], ["B", 0.8531, 0.4495, 0.9018], ["N", 0.2596, 0.9492, 0.6473], ["N", 0.8864, 0.3113, 0.6471], ["B", 0.4921, 0.251, 0.9515], ["B", 0.2987, 0.9766, 0.676], ["O", 0.7017, 0.8213, 0.604], ["N", 0.8917, 0.1888, 0.6038], ["N", 0.1653, 0.8273, 0.9655], ["Si", 0.969, 0.1391, 0.7872], ["O", 0.212, 0.9712, 0.6971], ["B", 0.8263, 0.2579, 0.9383], ["O", 0.4401, 0.4618, 0.9693], ["N", 0.8574, 0.9553, 0.795], ["Si", 0.8557, 0.3119, 0.7103], ["N", 0.6808, 0.1676, 0.9292], ["Si", 0.0894, 0.7292, 0.9034], ["B", 0.5853, 0.0229, 0.9409], ["N", 0.9812, 0.4711, 0.6047], ["N", 0.9186, 0.3453, 0.8216], ["N", 0.1415, 0.6496, 0.929], ["N", 0.4995, 0.8435, 0.7125], ["B", 0.0799, 0.3582, 0.8729], ["B", 0.1368, 0.587, 0.6167], ["B", 0.7941, 0.8196, 0.6721], ["N", 0.745, 0.0059, 0.8899], ["B", 0.6328, 0.3591, 0.7682], ["N", 0.9664, 0.599, 0.7716], ["O", 0.0481, 0.2112, 0.816], ["N", 0.7184, 0.8288, 0.6925], ["B", 0.8326, 0.3033, 0.7958], ["N", 0.4364, 0.7407, 0.7805], ["N", 0.0236, 0.9662, 0.9613], ["O", 0.7828, 0.6233, 0.7993]]}, "structure_after_r2scan": {"lattice_angstrom": [[9.228, 5.328, 0.0], [-9.228, 5.328, 0.0], [0.0, 0.0, 48.18]], "sites_fractional": [["Si", 0.9966, 0.4917, 0.5677], ["Si", 0.1703, 0.8378, 0.5685], ["Si", 0.9971, 0.9974, 0.5691], ["Si", 0.1726, 0.3292, 0.5675], ["Si", 0.3233, 0.6575, 0.5704], ["Si", 0.3315, 0.1678, 0.5673], ["Si", 0.4969, 0.5067, 0.5691], ["Si", 0.6718, 0.8296, 0.5707], ["Si", 0.5027, 0.0086, 0.5702], ["Si", 0.6679, 0.3299, 0.5677], ["Si", 0.8386, 0.6636, 0.5689], ["Si", 0.843, 0.1654, 0.5682], ["C", 0.1626, 0.6646, 0.5566], ["C", 0.3362, 0.0025, 0.5547], ["C", 0.1637, 0.1619, 0.5546], ["C", 0.3318, 0.4996, 0.5545], ["C", 0.4988, 0.8314, 0.5603], ["C", 0.5013, 0.3371, 0.5569], ["C", 0.6694, 0.6645, 0.5562], ["C", 0.8316, 0.9963, 0.5553], ["C", 0.6726, 0.1656, 0.5556], ["C", 0.8333, 0.4963, 0.5556], ["C", 0.0011, 0.8332, 0.5557], ["C", 0.0061, 0.333, 0.5551], ["Si", 0.1659, 0.6661, 0.5168], ["Si", 0.3338, 0.0005, 0.5163], ["Si", 0.1655, 0.1651, 0.516], ["Si", 0.3329, 0.5, 0.5161], ["Si", 0.4999, 0.833, 0.518], ["Si", 0.5003, 0.3346, 0.5169], ["Si", 0.6672, 0.6663, 0.5169], ["Si", 0.8325, 0.999, 0.5165], ["Si", 0.6676, 0.1657, 0.5166], ["Si", 0.8333, 0.4996, 0.5163], ["Si", 0.0003, 0.8339, 0.5167], ["Si", 0.0015, 0.3335, 0.5161], ["C", 0.1667, 0.5, 0.5036], ["C", 0.3333, 0.8333, 0.5036], ["C", 0.1667, 1.0, 0.5036], ["C", 0.3333, 0.3333, 0.5036], ["C", 0.5, 0.6667, 0.5036], ["C", 0.5, 0.1667, 0.5036], ["C", 0.6667, 0.5, 0.5036], ["C", 0.8333, 0.8333, 0.5036], ["C", 0.6667, 1.0, 0.5036], ["C", 0.8333, 0.3333, 0.5036], ["C", 0.0, 0.6667, 0.5036], ["C", 0.0, 0.1667, 0.5036], ["Si", 0.1667, 0.5, 0.4643], ["Si", 0.3333, 0.8333, 0.4643], ["Si", 0.1667, 1.0, 0.4643], ["Si", 0.3333, 0.3333, 0.4643], ["Si", 0.5, 0.6667, 0.4643], ["Si", 0.5, 0.1667, 0.4643], ["Si", 0.6667, 0.5, 0.4643], ["Si", 0.8333, 0.8333, 0.4643], ["Si", 0.6667, 1.0, 0.4643], ["Si", 0.8333, 0.3333, 0.4643], ["Si", 0.0, 0.6667, 0.4643], ["Si", 0.0, 0.1667, 0.4643], ["C", 0.1667, 0.6667, 0.4512], ["C", 0.3333, 0.0, 0.4512], ["C", 0.1667, 0.1667, 0.4512], ["C", 0.3333, 0.5, 0.4512], ["C", 0.5, 0.8333, 0.4512], ["C", 0.5, 0.3333, 0.4512], ["C", 0.6667, 0.6667, 0.4512], ["C", 0.8333, 0.0, 0.4512], ["C", 0.6667, 0.1667, 0.4512], ["C", 0.8333, 0.5, 0.4512], ["C", 0.0, 0.8333, 0.4512], ["C", 0.0, 0.3333, 0.4512], ["Si", 0.1667, 0.6667, 0.412], ["Si", 0.3333, 0.0, 0.412], ["Si", 0.1667, 0.1667, 0.412], ["Si", 0.3333, 0.5, 0.412], ["Si", 0.5, 0.8333, 0.412], ["Si", 0.5, 0.3333, 0.412], ["Si", 0.6667, 0.6667, 0.412], ["Si", 0.8333, 0.0, 0.412], ["Si", 0.6667, 0.1667, 0.412], ["Si", 0.8333, 0.5, 0.412], ["Si", 0.0, 0.8333, 0.412], ["Si", 0.0, 0.3333, 0.412], ["C", 1.0, 0.5, 0.3991], ["C", 0.1667, 0.8333, 0.3991], ["C", 0.0, 0.0, 0.3991], ["C", 0.1667, 0.3333, 0.3991], ["C", 0.3333, 0.6667, 0.3991], ["C", 0.3333, 0.1667, 0.3991], ["C", 0.5, 0.5, 0.3991], ["C", 0.6667, 0.8333, 0.3991], ["C", 0.5, 1.0, 0.3991], ["C", 0.6667, 0.3333, 0.3991], ["C", 0.8333, 0.6667, 0.3991], ["C", 0.8333, 0.1667, 0.3991], ["Si", 1.0, 0.5, 0.3597], ["Si", 0.1667, 0.8333, 0.3597], ["Si", 0.0, 0.0, 0.3597], ["Si", 0.1667, 0.3333, 0.3597], ["Si", 0.3333, 0.6667, 0.3597], ["Si", 0.3333, 0.1667, 0.3597], ["Si", 0.5, 0.5, 0.3597], ["Si", 0.6667, 0.8333, 0.3597], ["Si", 0.5, 1.0, 0.3597], ["Si", 0.6667, 0.3333, 0.3597], ["Si", 0.8333, 0.6667, 0.3597], ["Si", 0.8333, 0.1667, 0.3597], ["C", 0.1667, 0.6667, 0.3467], ["C", 0.3333, 0.0, 0.3467], ["C", 0.1667, 0.1667, 0.3467], ["C", 0.3333, 0.5, 0.3467], ["C", 0.5, 0.8333, 0.3467], ["C", 0.5, 0.3333, 0.3467], ["C", 0.6667, 0.6667, 0.3467], ["C", 0.8333, 0.0, 0.3467], ["C", 0.6667, 0.1667, 0.3467], ["C", 0.8333, 0.5, 0.3467], ["C", 0.0, 0.8333, 0.3467], ["C", 0.0, 0.3333, 0.3467], ["H", 0.1667, 0.6667, 0.3245], ["H", 0.3333, 0.0, 0.3245], ["H", 0.1667, 0.1667, 0.3245], ["H", 0.3333, 0.5, 0.3245], ["H", 0.5, 0.8333, 0.3245], ["H", 0.5, 0.3333, 0.3245], ["H", 0.6667, 0.6667, 0.3245], ["H", 0.8333, 0.0, 0.3245], ["H", 0.6667, 0.1667, 0.3245], ["H", 0.8333, 0.5, 0.3245], ["H", 0.0, 0.8333, 0.3245], ["H", 0.0, 0.3333, 0.3245], ["Si", 0.0016, 0.5015, 0.0015], ["Si", 0.1662, 0.8342, 0.0012], ["Si", 0.0021, 0.9938, 0.9969], ["Si", 0.1665, 0.337, 0.9997], ["Si", 0.3303, 0.6772, 0.0011], ["Si", 0.3361, 0.1681, 0.0015], ["Si", 0.4869, 0.4946, 0.0016], ["Si", 0.6542, 0.8201, 0.9995], ["Si", 0.5027, 0.0022, 0.9991], ["Si", 0.6605, 0.3372, 0.0005], ["Si", 0.8253, 0.6649, 0.9997], ["Si", 0.8405, 0.174, 0.9966], ["C", 0.1637, 0.6687, 0.0148], ["C", 0.3354, 0.0006, 0.0132], ["C", 0.1655, 0.1659, 0.0116], ["C", 0.3282, 0.5056, 0.0137], ["C", 0.5013, 0.8374, 0.0137], ["C", 0.4968, 0.3342, 0.015], ["C", 0.6613, 0.6608, 0.0139], ["C", 0.8313, 0.9971, 0.0089], ["C", 0.6698, 0.1715, 0.0109], ["C", 0.8312, 0.501, 0.0121], ["C", 0.996, 0.8304, 0.0127], ["C", 0.0004, 0.3336, 0.0135], ["Si", 0.1665, 0.6669, 0.0529], ["Si", 0.3341, 0.9998, 0.0523], ["Si", 0.1658, 0.1661, 0.0516], ["Si", 0.332, 0.5011, 0.0525], ["Si", 0.5007, 0.8343, 0.0524], ["Si", 0.4995, 0.3335, 0.0531], ["Si", 0.6659, 0.6655, 0.0526], ["Si", 0.8332, 0.9996, 0.0506], ["Si", 0.6678, 0.1676, 0.0514], ["Si", 0.8327, 0.5005, 0.0521], ["Si", 0.9987, 0.8325, 0.052], ["Si", 0.0003, 0.3329, 0.0522], ["C", 0.1667, 0.5, 0.0652], ["C", 0.3333, 0.8333, 0.0652], ["C", 0.1667, 1.0, 0.0652], ["C", 0.3333, 0.3333, 0.0652], ["C", 0.5, 0.6667, 0.0652], ["C", 0.5, 0.1667, 0.0652], ["C", 0.6667, 0.5, 0.0652], ["C", 0.8333, 0.8333, 0.0652], ["C", 0.6667, 1.0, 0.0652], ["C", 0.8333, 0.3333, 0.0652], ["C", 0.0, 0.6667, 0.0652], ["C", 0.0, 0.1667, 0.0652], ["Si", 0.1667, 0.5, 0.1045], ["Si", 0.3333, 0.8333, 0.1045], ["Si", 0.1667, 1.0, 0.1045], ["Si", 0.3333, 0.3333, 0.1045], ["Si", 0.5, 0.6667, 0.1045], ["Si", 0.5, 0.1667, 0.1045], ["Si", 0.6667, 0.5, 0.1045], ["Si", 0.8333, 0.8333, 0.1045], ["Si", 0.6667, 1.0, 0.1045], ["Si", 0.8333, 0.3333, 0.1045], ["Si", 0.0, 0.6667, 0.1045], ["Si", 0.0, 0.1667, 0.1045], ["C", 0.1667, 0.6667, 0.1176], ["C", 0.3333, 0.0, 0.1176], ["C", 0.1667, 0.1667, 0.1176], ["C", 0.3333, 0.5, 0.1176], ["C", 0.5, 0.8333, 0.1176], ["C", 0.5, 0.3333, 0.1176], ["C", 0.6667, 0.6667, 0.1176], ["C", 0.8333, 0.0, 0.1176], ["C", 0.6667, 0.1667, 0.1176], ["C", 0.8333, 0.5, 0.1176], ["C", 0.0, 0.8333, 0.1176], ["C", 0.0, 0.3333, 0.1176], ["Si", 0.1667, 0.6667, 0.1568], ["Si", 0.3333, 0.0, 0.1568], ["Si", 0.1667, 0.1667, 0.1568], ["Si", 0.3333, 0.5, 0.1568], ["Si", 0.5, 0.8333, 0.1568], ["Si", 0.5, 0.3333, 0.1568], ["Si", 0.6667, 0.6667, 0.1568], ["Si", 0.8333, 0.0, 0.1568], ["Si", 0.6667, 0.1667, 0.1568], ["Si", 0.8333, 0.5, 0.1568], ["Si", 0.0, 0.8333, 0.1568], ["Si", 0.0, 0.3333, 0.1568], ["C", 1.0, 0.5, 0.1697], ["C", 0.1667, 0.8333, 0.1697], ["C", 0.0, 0.0, 0.1697], ["C", 0.1667, 0.3333, 0.1697], ["C", 0.3333, 0.6667, 0.1697], ["C", 0.3333, 0.1667, 0.1697], ["C", 0.5, 0.5, 0.1697], ["C", 0.6667, 0.8333, 0.1697], ["C", 0.5, 1.0, 0.1697], ["C", 0.6667, 0.3333, 0.1697], ["C", 0.8333, 0.6667, 0.1697], ["C", 0.8333, 0.1667, 0.1697], ["Si", 1.0, 0.5, 0.209], ["Si", 0.1667, 0.8333, 0.209], ["Si", 0.0, 0.0, 0.209], ["Si", 0.1667, 0.3333, 0.209], ["Si", 0.3333, 0.6667, 0.209], ["Si", 0.3333, 0.1667, 0.209], ["Si", 0.5, 0.5, 0.209], ["Si", 0.6667, 0.8333, 0.209], ["Si", 0.5, 1.0, 0.209], ["Si", 0.6667, 0.3333, 0.209], ["Si", 0.8333, 0.6667, 0.209], ["Si", 0.8333, 0.1667, 0.209], ["C", 0.1667, 0.6667, 0.2221], ["C", 0.3333, 0.0, 0.2221], ["C", 0.1667, 0.1667, 0.2221], ["C", 0.3333, 0.5, 0.2221], ["C", 0.5, 0.8333, 0.2221], ["C", 0.5, 0.3333, 0.2221], ["C", 0.6667, 0.6667, 0.2221], ["C", 0.8333, 0.0, 0.2221], ["C", 0.6667, 0.1667, 0.2221], ["C", 0.8333, 0.5, 0.2221], ["C", 0.0, 0.8333, 0.2221], ["C", 0.0, 0.3333, 0.2221], ["H", 0.1667, 0.6667, 0.2443], ["H", 0.3333, 0.0, 0.2443], ["H", 0.1667, 0.1667, 0.2443], ["H", 0.3333, 0.5, 0.2443], ["H", 0.5, 0.8333, 0.2443], ["H", 0.5, 0.3333, 0.2443], ["H", 0.6667, 0.6667, 0.2443], ["H", 0.8333, 0.0, 0.2443], ["H", 0.6667, 0.1667, 0.2443], ["H", 0.8333, 0.5, 0.2443], ["H", 0.0, 0.8333, 0.2443], ["H", 0.0, 0.3333, 0.2443], ["N", 0.7285, 0.333, 0.7863], ["N", 0.4655, 0.0401, 0.686], ["B", 0.915, 0.313, 0.618], ["N", 0.5628, 0.8891, 0.927], ["N", 0.4744, 0.2072, 0.9236], ["B", 0.3546, 0.1898, 0.9097], ["B", 0.901, 0.7417, 0.7295], ["B", 0.3012, 0.5243, 0.9027], ["B", 0.0858, 0.0043, 0.7475], ["N", 0.8479, 0.9407, 0.8494], ["B", 0.3528, 0.9023, 0.8749], ["B", 0.9689, 0.2268, 0.8317], ["B", 0.3809, 0.7026, 0.8086], ["B", 0.9115, 0.5295, 0.7402], ["B", 0.129, 0.1825, 0.6614], ["N", 0.3613, 0.3063, 0.7305], ["N", 0.342, 0.6186, 0.8821], ["B", 0.6258, 0.2541, 0.9137], ["N", 0.6325, 0.6854, 0.7716], ["N", 0.2654, 0.2596, 0.6467], ["B", 0.7453, 0.0723, 0.7553], ["N", 0.3205, 0.1715, 0.6035], ["B", 0.4529, 0.3783, 0.7074], ["N", 0.7792, 0.6481, 0.9611], ["B", 0.0682, 0.4232, 0.74], ["O", 0.0668, 0.5695, 0.8105], ["B", 0.3642, 0.1884, 0.7459], ["B", 0.9473, 0.9945, 0.9372], ["N", 0.6317, 0.3594, 0.9643], ["O", 0.011, 0.5088, 0.9686], ["B", 0.0518, 0.5565, 0.7823], ["O", 0.1392, 0.1903, 0.6898], ["N", 0.9162, 0.3974, 0.9247], ["N", 0.8625, 0.6741, 0.6047], ["B", 0.0293, 0.4569, 0.8288], ["N", 0.8327, 0.1598, 0.7782], ["B", 0.6087, 0.8007, 0.7011], ["B", 0.7689, 0.3393, 0.6556], ["B", 0.0765, 0.8732, 0.9497], ["O", 0.7198, 0.1338, 0.7323], ["N", 0.2163, 0.835, 0.8807], ["B", 0.0275, 0.5154, 0.94], ["N", 0.9641, 0.2023, 0.862], ["B", 0.213, 0.7345, 0.9536], ["Si", 0.9184, 0.5802, 0.6261], ["O", 0.5984, 0.4206, 0.7069], ["B", 0.4636, 0.9377, 0.7083], ["B", 0.2837, 0.5753, 0.7654], ["B", 0.4829, 0.634, 0.7663], ["O", 0.9442, 0.593, 0.8916], ["B", 0.6004, 0.1979, 0.6177], ["O", 0.3737, 0.924, 0.7305], ["B", 0.3529, 0.4034, 0.6594], ["N", 0.9761, 0.9936, 0.6051], ["B", 0.8611, 0.0477, 0.8679], ["N", 0.0192, 0.1468, 0.9267], ["N", 0.2804, 0.6084, 0.6059], ["O", 0.8106, 0.4851, 0.6505], ["O", 0.1565, 0.3593, 0.8963], ["N", 0.3628, 0.519, 0.7508], ["N", 0.3293, 0.7166, 0.9664], ["O", 0.6829, 0.3214, 0.6016], ["B", 0.7226, 0.8408, 0.7745], ["O", 0.5159, 0.0143, 0.9652], ["N", 0.497, 0.9855, 0.8704], ["N", 0.1026, 0.6665, 0.6355], ["N", 0.24, 0.1834, 0.9002], ["N", 0.9334, 0.2215, 0.6924], ["O", 0.3644, 0.5216, 0.6453], ["O", 0.4079, 0.4265, 0.6852], ["B", 0.3194, 0.4409, 0.9528], ["B", 0.6765, 0.5799, 0.7774], ["O", 0.4714, 0.5326, 0.6021], ["B", 0.6119, 0.9884, 0.8797], ["B", 0.9259, 0.2138, 0.6623], ["N", 0.135, 0.3447, 0.7277], ["O", 0.364, 0.1762, 0.968], ["B", 0.2688, 0.9574, 0.7248], ["N", 0.8017, 0.8795, 0.9301], ["B", 0.0289, 0.24, 0.9501], ["N", 0.2355, 0.0438, 0.7433], ["N", 0.8846, 0.2057, 0.9613], ["N", 0.8399, 0.5946, 0.7238], ["N", 0.6101, 0.7511, 0.9657], ["Si", 0.846, 0.8215, 0.6187], ["N", 0.6155, 0.2235, 0.6465], ["B", 0.1375, 0.2197, 0.9073], ["N", 0.993, 0.1444, 0.6472], ["B", 0.9531, 0.106, 0.6184], ["N", 0.8542, 0.8037, 0.6521], ["N", 0.7037, 0.3847, 0.9006], ["N", 0.1164, 0.4678, 0.8531], ["O", 0.1958, 0.3142, 0.6015], ["N", 0.9717, 0.8716, 0.7383], ["B", 0.8308, 0.9023, 0.824], ["N", 0.2036, 0.871, 0.6029], ["N", 0.3402, 0.6859, 0.8334], ["N", 0.9384, 0.4198, 0.7286], ["O", 0.0507, 0.8392, 0.9223], ["B", 0.7061, 0.5017, 0.9557], ["N", 0.5018, 0.0593, 0.6048], ["O", 0.7166, 0.2695, 0.6874], ["O", 0.0588, 0.1016, 0.7628], ["O", 0.4855, 0.1984, 0.7592], ["B", 0.2591, 0.2479, 0.6166], ["N", 0.6409, 0.4621, 0.7577], ["B", 0.8068, 0.4973, 0.7859], ["N", 0.134, 0.5149, 0.7641], ["O", 0.702, 0.9269, 0.7553], ["N", 0.17, 0.343, 0.9628], ["B", 0.7052, 0.9197, 0.9147], ["Si", 0.337, 0.0309, 0.6167], ["N", 0.3667, 0.5437, 0.93], ["B", 0.5817, 0.158, 0.6731], ["B", 0.0683, 0.2467, 0.7043], ["B", 0.7341, 0.7616, 0.9509], ["B", 0.1843, 0.8212, 0.6314], ["B", 0.6839, 0.4951, 0.7285], ["B", 0.371, 0.5519, 0.6178], ["B", 0.2831, 0.3842, 0.7366], ["Si", 0.4625, 0.723, 0.9446], ["B", 0.2706, 0.5971, 0.8568], ["B", 0.8532, 0.4579, 0.9036], ["N", 0.2717, 0.9479, 0.6481], ["N", 0.8803, 0.2991, 0.6468], ["B", 0.4852, 0.2442, 0.9522], ["B", 0.314, 0.9719, 0.677], ["O", 0.7001, 0.8164, 0.6039], ["N", 0.8906, 0.184, 0.6033], ["N", 0.1625, 0.8267, 0.9657], ["Si", 0.9492, 0.0937, 0.7865], ["O", 0.212, 0.925, 0.6976], ["B", 0.8249, 0.2557, 0.9376], ["O", 0.4351, 0.4565, 0.9689], ["N", 0.833, 0.9114, 0.7954], ["Si", 0.8257, 0.2628, 0.7113], ["N", 0.6798, 0.1667, 0.9282], ["Si", 0.0911, 0.7314, 0.9033], ["B", 0.5832, 0.0218, 0.9401], ["N", 0.9833, 0.4684, 0.6055], ["N", 0.9106, 0.3146, 0.82], ["N", 0.1404, 0.6505, 0.9293], ["N", 0.5249, 0.8536, 0.7042], ["B", 0.0729, 0.3453, 0.8716], ["B", 0.141, 0.5849, 0.6175], ["B", 0.774, 0.7736, 0.6744], ["N", 0.7403, 0.9976, 0.889], ["B", 0.6112, 0.316, 0.7683], ["N", 0.9399, 0.5678, 0.7691], ["O", 0.0353, 0.1762, 0.8142], ["N", 0.6965, 0.7453, 0.6974], ["B", 0.8196, 0.2683, 0.7948], ["N", 0.4014, 0.6941, 0.7804], ["N", 0.0132, 0.9589, 0.9614], ["O", 0.7564, 0.58, 0.7995]]}, "definitions": "The barrier for holes is the channel's valence edge less the insulator's, and that for electrons is the insulator's conduction edge less the channel's. By our own rule, the glass's valence edge passes over one filled level for every 20 anions, which in oxides usually puts it 0.2 to 0.7 eV under the highest, and with nitrogen can put it further. Its conduction edge passes over up to as many empty levels that are spread over fewer than ten atoms.", "run_times": ["r²SCAN and HSE06 on the channel's crystal (8 atoms): 8 s on 16 vCPUs (Intel Xeon).", "melt, quench and vibrations of the glass with PET-MAD, 6 runs (146 atoms): 2,178 to 2,902 s each on 4 vCPUs (AMD EPYC).", "r²SCAN relaxation of the glass in the DFT code, 5 runs (146 atoms): 243 to 672 s each on 16 vCPUs (Intel Xeon).", "levels of the glass in the DFT code, once with HSE06 and twice with dielectric-dependent PBE0, 5 runs (146 atoms): 299 to 509 s each on 16 vCPUs (Intel Xeon).", "r²SCAN relaxation of the glass in the DFT code, with no result: 959 s on 16 vCPUs (Intel Xeon).", "melt and quench of the insulator on the channel with PET-MAD, 10 runs (323 atoms): 762 to 2,171 s each on 16 vCPUs (AMD EPYC, Intel Xeon).", "r²SCAN relaxation of the stack in the DFT code, 10 runs (419 atoms): 166 to 948 s each on 16 vCPUs (Intel Xeon)."]}